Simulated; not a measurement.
{"formula": "CoTi2Te4", "space_group": "C2/m", "property": "electric field gradients and quadrupole couplings", "method": {"name": "r²SCAN", "program": "dft", "known_error": "In our tests on 74 crystals, none a known magnet or with a U, 83 quadrupole couplings lay typically 10% from the measured ones, but small ones can be far off, and in four salts with nearly degenerate d orbitals Fe's Mössbauer splittings were mostly 1.6 to 3 times too large."}, "notes": ["The gradients are for atoms at rest. Vzz is the tensor's principal value of largest size. A coupling is the size of eQVzz/h, for the isotope's tabulated quadrupole moment Q (Stone, IAEA, INDC(NDS)-0833, 2021). A site's number counts its element's sites in the structure's order.", "Spin–orbit coupling is left out, which can move the gradients at and beside Te. In our tests it moved some heavy elements' by next to nothing, and Bi's in Bi₂Se₃ by over half.", "The gradients are those of the magnetic state, whose order, uneven filling of the orbitals or slight distortion can give a site a gradient or an asymmetry that the structure's symmetry forbids. Where it makes a site's atoms differ, the largest is given. An NQR line leaves out the hyperfine field of that order, which would split it.", "The remaining notes are on the crystal's structure and ground state.", "r²SCAN can give a metal moments that are too large, or that the real one lacks, and can choose the wrong order.", "r²SCAN puts the magnetic metals Cr, Fe and Co too low in energy beside many of their compounds, so this crystal's energy above the hull may be too high."], "caution": "Some of these results are doubtful; see the notes after them.", "values": {"sites": {"Co": {"Vzz_1e21_V_per_m2": -1.73, "asymmetry": 0.45, "Vzz_axis": "along b", "isotope": "59Co", "quadrupole_coupling_size_MHz": 17.6, "highest_NQR_line_MHz": 3.68}, "Ti": {"Vzz_1e21_V_per_m2": -1.8, "asymmetry": 0.02, "isotope": "49Ti", "quadrupole_coupling_size_MHz": 10.8, "highest_NQR_line_MHz": 2.3}, "Te1": {"Vzz_1e21_V_per_m2": 9.59, "asymmetry": 0.16}, "Te2": {"Vzz_1e21_V_per_m2": -10.9, "asymmetry": 0.26}}}, "structure": {"cell": {"a": 14.155, "b": 3.908, "c": 6.868, "beta": 118.91}, "sites": [["Co", "2a", 0, 0, 0], ["Ti", "4i", 0.2471, 0, 0.2811], ["Te", "4i", 0.1102, 0, 0.4504], ["Te", "4i", 0.3733, 0, 0.0379]], "relaxed_in": "r²SCAN", "starting_structure": "a calculated one from the Alexandria database"}, "ground_state": {"method": "r²SCAN", "program": "dft", "energy_above_hull_meV_per_atom": 71, "magnetic_order": "ferromagnetic"}, "notes_on_the_results": {"notes": ["By Löwdin's projections, Co's d orbitals hold 7.86 electrons, and dxy + dx²−y² − (dxz + dyz)/2 − dz² is −0.08, with z along the axis of Vzz. These counts move charge from anions to cations, so they compare only between sites with like neighbours, and to about 0.03 electron. A positive imbalance makes Vzz more positive, but uneven p orbitals, which aren't counted, often outweigh it.", "At Ti, Te1 and Te2, a coarser mesh of k-points may change the gradient by up to a quarter, or by 0.04 × 10²¹ V/m² where it is small."]}, "run_times": {"this_property": ["r²SCAN single point with electric field gradients, 2 runs (7 atoms, spin-polarised): 76 s (1,152 k-points) and 3.2 min (2,916 k-points) on 16 vCPUs (AMD EPYC).", "r²SCAN single point (7 atoms, 640 k-points, spin-polarised): 49 s on 16 vCPUs (AMD EPYC).", "Together these used 84 vCPU-minutes."]}}